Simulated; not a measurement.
{"material": "amorphous SiO₂/largely crystalline HfO₂ with an oxide layer of 75% Ga and 25% Sc", "family": "dipole layers between amorphous silica and largely crystalline hafnia", "design": {"dopant": "Sc", "codopant": "Ga", "share": 75}, "added_cations_1e14_per_cm2": {"Ga": 5.44, "Sc": 1.81}, "method": "Learned potentials made this structure. NEP89 quenched the two films, and PET-MAD relaxed them, and then, with every mass set to 25 u, melted the middle of the stack at 5000 K, held it at 3200 K for 4.5 ps, cooled it to 1400 K in 9 ps and then to 100 K, and relaxed it. r²SCAN at 500 eV (PAW, Γ point, dipole correction) then relaxed it for up to 12 steps, towards 0.12 eV/Å. Atoms tagged 0 stayed where the potentials put them, and those tagged 2 moved as one body. The undoped stacks' and crystalline oxides' values were calculated beforehand in the DFT code, with the same PAW files. A threshold shift is the vacuum step of a blank, which is the same stack with a layer of HfO₂, less this stack's.", "check_against_measurements": "This method missed its check: for six elements, differences between mean shifts were 0.32 V off, where 0.25 was allowed and predicting no change gives 0.44. That supports a large change's direction, and not its size. The other quantities are unchecked. No measured shift was compared for Ga. Measured with Sc alone, in other stacks: −0.05 V for a whole film of its oxide, with fixed charge taken out (Adachi et al., ECS Transactions 11(4), 157, 2007).", "limits": "There is no silicon channel, gate metal or fixed charge, and the layer was put at the interface by hand. The potentials have no explicit long-range electrostatics. PET-MAD's energies favour large dipoles more than r²SCAN's do, so it probably exaggerates differences between layers. The slab's free faces can set its gap. The melt's height is fixed by an assumed volume for each oxide, which the added thickness mostly repeats.", "note": "This is one small glass. Its step scatters from glass to glass by 0.6 to 1.2 V, depending on the layer, so only the mean of many is a prediction. A state's shares are as the DFT code divides it among the atoms, and another division would give other shares.", "zero_of_the_shifts": "The blank only adds HfO₂ to HfO₂, which should shift nothing, yet its vacuum step lies 0.26 ± 0.05 V from that of the stack with no layer, for an unknown cause. So the zero of these shifts is unsure by about that much, and those from the blank were mostly more negative than the measured ones.", "threshold_shift_of_all_cells_V": {"mean": 0.043, "standard_error": 0.068, "cells": 127, "mean_from_the_stack_with_no_layer": 0.308}, "r2SCAN": {"vacuum_step_hafnia_less_silica_eV": -1.339, "slab_gap_eV": 3.581, "highest_filled_state_shares": {"O": 0.95, "Si": 0.01, "Hf": 0.01, "Ga": 0.01, "Sc": 0.02}, "lowest_empty_state_shares": {"O": 0.51, "Si": 0.03, "Hf": 0.32, "Ga": 0.13, "Sc": 0.01}, "threshold_shift_V": -0.269, "largest_force_left_eV_per_angstrom": 0.071, "dopants": {"Ga": {"effective_coordination_number": 4.25, "oxygen_bond_angstrom": 1.878, "share_of_its_oxygens_on_Si": 0.38, "share_of_its_oxygens_on_Hf": 0.52}, "Sc": {"effective_coordination_number": 5.0, "oxygen_bond_angstrom": 2.073, "share_of_its_oxygens_on_Si": 0.56, "share_of_its_oxygens_on_Hf": 0.44}}, "Si_O_Si_bridges": 40, "oxygens_on_one_Si": 16, "O_O_bonds": 0}, "structure_from_the_learned_potentials": {"cell_angstrom": [10.5, 10.5, 29.0], "elements": "O O O Si O Si O Si O O O Si Si O Si O Si O O Si O O O Si Si O O O Si Si O Si O Si O Si O Si O Si O O Si O Si O O O O Si O O O O O O O O O O Si O Si O Si O O O O O Si O Hf Hf O Hf O O O O O O Hf O Hf Hf O Hf O Hf O O O O O Hf Hf Hf O O Hf O Hf O O O O Hf Hf O O O Hf O O O Hf O O Hf O O O Hf O O O O O O Hf O Hf O O O Hf O O Hf O O Hf O O Ga O O Sc Ga O Ga Ga Ga O O Sc O O O Ga O O O", "tags": "11101001101000111110100100000011100101010110010010110101001111001000111022211212212212111122111211121212112121212212112221222121211121221212122111111111111111111111", "positions_angstrom": [[2.902, 5.65, 10.14], [9.486, 3.157, 14.287], [4.413, 1.719, 12.901], [3.048, 6.274, 8.648], [8.495, 6.11, 12.095], [3.704, 4.766, 6.183], [3.866, 1.414, 7.694], [4.031, 3.274, 12.82], [4.254, 6.526, 12.202], [5.513, 8.206, 5.568], [7.993, 5.243, 14.784], [8.765, 9.824, 6.501], [5.03, 0.634, 8.51], [2.208, 0.648, 5.745], [3.514, 7.858, 12.704], [2.488, 3.771, 12.893], [5.655, 7.224, 9.2], [10.325, 7.88, 11.975], [8.882, 1.762, 9.904], [8.962, 6.721, 6.692], [5.584, 5.858, 10.062], [8.94, 5.704, 7.972], [10.147, 10.12, 5.657], [4.304, 5.449, 10.977], [7.987, 1.631, 8.488], [7.657, 6.452, 5.722], [0.04, 3.918, 9.129], [5.44, 9.821, 7.619], [5.764, 9.775, 6.012], [8.961, 4.293, 8.769], [2.426, 8.338, 11.582], [9.558, 6.896, 13.032], [0.789, 1.622, 9.028], [3.611, 1.467, 6.093], [2.461, 5.691, 5.58], [8.35, 4.58, 11.583], [8.666, 0.412, 7.691], [0.581, 0.238, 14.416], [1.766, 6.825, 7.827], [0.81, 0.086, 9.099], [6.324, 6.992, 7.766], [7.939, 4.502, 10.022], [5.336, 3.339, 15.359], [6.371, 1.542, 8.561], [6.106, 6.777, 6.16], [1.001, 10.011, 13.013], [8.414, 3.063, 7.839], [5.112, 5.533, 5.757], [4.461, 0.277, 9.967], [1.471, 6.856, 6.218], [6.232, 8.425, 10.112], [0.63, 9.688, 10.348], [4.819, 0.511, 5.417], [4.578, 3.95, 11.436], [8.879, 8.308, 7.097], [7.454, 3.779, 12.674], [3.632, 4.993, 7.804], [3.628, 3.132, 5.771], [4.61, 9.122, 12.686], [0.707, 1.976, 11.476], [0.946, 8.988, 11.8], [9.804, 3.83, 11.529], [1.202, 9.896, 6.163], [1.726, 8.403, 5.684], [7.998, 3.728, 14.235], [1.096, 9.805, 7.768], [4.09, 7.516, 8.847], [7.354, 10.024, 5.684], [4.766, 4.102, 14.06], [1.119, 7.514, 15.977], [10.37, 2.591, 10.212], [10.402, 6.494, 5.95], [4.142, 9.381, 23.149], [9.398, 9.376, 23.162], [5.288, 0.628, 23.583], [2.959, 9.591, 19.481], [1.636, 4.113, 19.852], [0.362, 2.376, 21.765], [2.07, 9.008, 17.798], [5.614, 5.88, 21.764], [5.284, 4.131, 23.579], [4.839, 6.177, 18.765], [4.138, 5.878, 23.149], [8.144, 2.376, 21.578], [5.554, 0.549, 18.466], [1.479, 0.628, 22.047], [7.006, 4.238, 19.99], [0.537, 7.701, 17.93], [6.542, 2.407, 18.179], [8.406, 5.899, 19.448], [0.365, 9.378, 21.766], [8.139, 5.88, 21.578], [9.515, 8.958, 17.41], [7.087, 7.587, 19.649], [4.122, 3.834, 19.246], [1.474, 7.627, 22.043], [0.624, 3.195, 13.068], [2.873, 2.191, 19.384], [7.171, 5.546, 17.844], [2.848, 0.633, 23.522], [8.322, 9.24, 15.513], [0.041, 7.622, 23.577], [3.124, 5.726, 19.561], [5.284, 7.628, 23.58], [2.784, 7.591, 14.105], [7.012, 9.682, 17.765], [8.102, 0.628, 23.54], [5.89, 7.671, 17.828], [4.139, 2.378, 23.151], [1.659, 0.617, 19.941], [2.887, 5.875, 21.56], [2.029, 7.616, 19.904], [1.475, 4.126, 22.044], [2.893, 9.389, 21.562], [5.018, 4.384, 16.62], [5.619, 9.381, 21.77], [8.159, 2.305, 19.471], [9.456, 3.924, 19.084], [2.844, 4.129, 23.518], [9.396, 2.374, 23.161], [0.359, 5.875, 21.761], [9.664, 7.551, 19.537], [8.099, 7.629, 23.535], [6.73, 4.129, 22.06], [0.041, 4.125, 23.579], [1.262, 1.736, 14.38], [2.892, 2.376, 21.561], [4.174, 7.354, 16.488], [2.845, 7.63, 23.512], [3.851, 10.038, 15.502], [8.484, 9.446, 19.187], [1.958, 5.84, 17.942], [9.393, 5.874, 23.16], [3.581, 0.975, 17.86], [8.098, 4.127, 23.534], [8.148, 9.386, 21.579], [0.657, 4.25, 18.025], [0.045, 0.625, 23.582], [4.318, 0.77, 20.06], [6.734, 0.629, 22.064], [9.526, 0.115, 14.7], [5.618, 2.378, 21.771], [6.729, 7.629, 22.061], [4.735, 9.088, 18.677], [1.412, 10.166, 15.667], [3.617, 5.637, 16.388], [6.972, 0.55, 19.978], [2.226, 4.878, 15.529], [5.082, 0.336, 14.241], [5.796, 4.243, 18.461], [9.31, 0.775, 19.076], [2.7, 8.677, 15.953], [1.467, 6.293, 14.676], [5.07, 9.468, 10.972], [7.266, 7.584, 16.321], [1.646, 2.633, 17.581], [2.657, 1.265, 16.088], [4.553, 1.96, 15.599], [9.021, 7.793, 14.257], [6.9, 2.939, 15.162], [8.223, 6.026, 16.331], [0.197, 5.773, 13.507], [9.797, 5.889, 17.403], [6.79, 10.104, 14.759]]}, "structure_after_r2SCAN": {"cell_angstrom": [10.5, 10.5, 29.0], "elements": "O O O Si O Si O Si O O O Si Si O Si O Si O O Si O O O Si Si O O O Si Si O Si O Si O Si O Si O Si O O Si O Si O O O O Si O O O O O O O O O O Si O Si O Si O O O O O Si O Hf Hf O Hf O O O O O O Hf O Hf Hf O Hf O Hf O O O O O Hf Hf Hf O O Hf O Hf O O O O Hf Hf O O O Hf O O O Hf O O Hf O O O Hf O O O O O O Hf O Hf O O O Hf O O Hf O O Hf O O Ga O O Sc Ga O Ga Ga Ga O O Sc O O O Ga O O O", "tags": "11101001101000111110100100000011100101010110010010110101001111001000111022211212212212111122111211121212112121212212112221222121211121221212122111111111111111111111", "positions_angstrom": [[2.921, 5.607, 10.128], [9.518, 2.774, 14.191], [4.699, 1.466, 12.753], [3.048, 6.274, 8.648], [8.514, 5.947, 12.179], [3.704, 4.766, 6.183], [3.866, 1.414, 7.694], [4.2, 3.003, 12.712], [4.233, 6.381, 12.214], [5.513, 8.206, 5.568], [8.169, 4.896, 14.826], [8.765, 9.824, 6.501], [5.03, 0.634, 8.51], [2.208, 0.648, 5.745], [3.524, 7.735, 12.691], [2.62, 3.325, 12.826], [5.652, 7.218, 9.205], [10.372, 7.663, 11.938], [8.867, 1.749, 9.904], [8.962, 6.721, 6.692], [5.587, 5.837, 10.046], [8.94, 5.704, 7.972], [10.147, 10.12, 5.657], [4.327, 5.348, 10.953], [7.987, 1.631, 8.488], [7.657, 6.452, 5.722], [0.04, 3.918, 9.129], [5.44, 9.821, 7.619], [5.764, 9.775, 6.012], [8.961, 4.293, 8.769], [2.436, 8.275, 11.594], [9.649, 6.697, 13.049], [0.76, 1.578, 9.014], [3.611, 1.467, 6.093], [2.461, 5.691, 5.58], [8.407, 4.442, 11.604], [8.666, 0.412, 7.691], [0.575, -0.014, 14.502], [1.766, 6.825, 7.827], [0.818, 0.042, 9.126], [6.324, 6.992, 7.766], [7.973, 4.461, 10.05], [5.376, 3.06, 15.285], [6.371, 1.542, 8.561], [6.106, 6.777, 6.16], [0.838, 9.837, 13.025], [8.414, 3.063, 7.839], [5.112, 5.533, 5.757], [4.43, 0.247, 9.948], [1.471, 6.856, 6.218], [6.212, 8.423, 10.124], [0.62, 9.595, 10.347], [4.819, 0.511, 5.417], [4.638, 3.838, 11.365], [8.879, 8.308, 7.097], [7.515, 3.582, 12.647], [3.632, 4.993, 7.804], [3.628, 3.132, 5.771], [4.627, 8.986, 12.683], [0.697, 1.82, 11.43], [0.92, 8.848, 11.787], [9.876, 3.719, 11.53], [1.202, 9.896, 6.163], [1.726, 8.403, 5.684], [8.062, 3.417, 14.197], [1.096, 9.805, 7.768], [4.09, 7.516, 8.847], [7.354, 10.024, 5.684], [4.888, 3.845, 13.974], [1.242, 7.128, 16.056], [10.367, 2.551, 10.2], [10.402, 6.494, 5.95], [4.225, 8.924, 23.192], [9.482, 8.919, 23.204], [5.372, 0.171, 23.626], [3.062, 9.133, 19.536], [1.73, 3.684, 19.905], [0.446, 1.919, 21.807], [2.162, 8.654, 17.833], [5.697, 5.423, 21.807], [5.368, 3.674, 23.621], [4.944, 5.765, 18.809], [4.221, 5.42, 23.191], [8.228, 1.919, 21.621], [5.651, 0.133, 18.483], [1.563, 0.171, 22.089], [7.069, 3.793, 20.034], [0.635, 7.315, 17.976], [6.648, 1.984, 18.196], [8.483, 5.483, 19.501], [0.449, 8.921, 21.808], [8.223, 5.422, 21.62], [9.627, 8.553, 17.502], [7.166, 7.162, 19.67], [4.231, 3.404, 19.293], [1.558, 7.17, 22.085], [0.715, 2.936, 13.062], [2.972, 1.755, 19.409], [7.278, 5.085, 17.877], [2.932, 0.176, 23.564], [8.357, 8.918, 15.622], [0.125, 7.165, 23.619], [3.242, 5.272, 19.597], [5.368, 7.171, 23.622], [2.792, 7.457, 14.096], [7.13, 9.286, 17.761], [8.186, 0.171, 23.582], [5.942, 7.256, 17.825], [4.222, 1.92, 23.194], [1.774, 0.168, 19.969], [2.971, 5.417, 21.602], [2.112, 7.149, 19.908], [1.559, 3.669, 22.086], [2.977, 8.932, 21.604], [5.068, 4.029, 16.609], [5.703, 8.924, 21.812], [8.245, 1.868, 19.522], [9.532, 3.487, 19.176], [2.928, 3.672, 23.56], [9.48, 1.916, 23.203], [0.443, 5.418, 21.803], [9.753, 7.113, 19.608], [8.183, 7.172, 23.577], [6.813, 3.672, 22.103], [0.125, 3.668, 23.621], [1.288, 1.468, 14.436], [2.975, 1.919, 21.603], [4.251, 6.982, 16.519], [2.929, 7.173, 23.554], [3.969, 9.735, 15.55], [8.561, 9.01, 19.246], [2.155, 5.321, 17.914], [9.477, 5.417, 23.202], [3.775, 0.744, 17.828], [8.182, 3.67, 23.577], [8.232, 8.929, 21.621], [0.732, 3.812, 18.122], [0.129, 0.168, 23.624], [4.38, 0.309, 20.065], [6.817, 0.172, 22.106], [9.562, -0.137, 14.964], [5.702, 1.921, 21.813], [6.812, 7.172, 22.104], [4.828, 8.692, 18.667], [1.513, 9.833, 15.64], [3.624, 5.272, 16.427], [7.036, 0.111, 20.016], [2.369, 4.589, 15.346], [5.172, 0.056, 14.239], [5.892, 3.803, 18.462], [9.397, 0.331, 19.183], [2.793, 8.368, 15.971], [1.578, 6.044, 14.633], [5.057, 9.479, 10.99], [7.388, 7.171, 16.386], [1.701, 2.227, 17.61], [2.744, 0.934, 16.096], [4.54, 1.702, 15.457], [9.153, 7.572, 14.304], [6.936, 2.63, 15.101], [8.343, 5.618, 16.403], [0.288, 5.554, 13.474], [9.919, 5.471, 17.494], [6.83, 9.744, 14.807]]}, "run_times": ["melt and quench of 2 cells with the learned potential PET-MAD, 64 runs (164 atoms): 2,055 to 5,384 s each on 4 vCPUs (AMD EPYC, Intel Xeon).", "r²SCAN relaxation, 128 runs (164 atoms): 103 to 858 s each on 16 vCPUs (AMD EPYC, Intel Xeon).", "HSE06 single point, 4 runs (164 atoms): 388 to 704 s each on 16 vCPUs (AMD EPYC, Intel Xeon)."]}